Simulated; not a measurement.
{"formula": "SiSeS", "space_group": "Ima2", "property": "electric field gradients and quadrupole couplings", "method": {"name": "r²SCAN+rVV10", "program": "dft", "known_error": "In our tests on 74 crystals, 83 quadrupole couplings of various elements lay typically 10% from the measured ones, and within 25% four times in five, though small ones can be far off."}, "notes": ["The gradients are for atoms at rest. Vzz is the tensor's principal value of largest size. A coupling is the size of eQVzz/h, for the isotope's tabulated quadrupole moment Q (Stone, IAEA, INDC(NDS)-0833, 2021).", "The remaining notes are on the crystal's structure and ground state.", "The gap in r²SCAN+rVV10 is typically 20 to 30% too narrow, by our tests."], "values": {"sites": {"Si": {"Vzz_1e21_V_per_m2": 0.35, "asymmetry": 0.62}, "Se": {"Vzz_1e21_V_per_m2": -31.9, "asymmetry": 0.4}, "S": {"Vzz_1e21_V_per_m2": -12.7, "asymmetry": 0.67, "Vzz_axis": "at 89° to its shortest bond (to Si)", "isotope": "33S", "quadrupole_coupling_size_MHz": 21.3, "highest_NQR_line_MHz": 11.5}}}, "structure": {"cell": {"a": 5.67, "b": 9.736, "c": 5.747}, "sites": [["Si", "4a", 0, 0, 0], ["Se", "4b", 0.25, 0.1278, 0.2209], ["S", "4b", 0.25, 0.6118, 0.2947]], "relaxed_in": "r²SCAN+rVV10", "starting_structure": "a calculated one from the Open Quantum Materials Database"}, "ground_state": {"method": "r²SCAN+rVV10", "program": "dft", "energy_above_hull_meV_per_atom": 18, "magnetic_order": "none"}, "notes_on_the_results": {"notes": ["By Löwdin's projections, S's p orbital along the axis of Vzz holds 1.76 electrons, and the two across it 1.39 each on average. These counts move charge from anions to cations, so they compare only between sites with like neighbours, and to about 0.03 electron. In our tests such counts followed large changes of a gradient, but not always those of about 10%."]}, "run_times": {"this_property": ["r²SCAN+rVV10 single point with electric field gradients (6 atoms, 245 k-points): 14 s on 4 vCPUs (AMD EPYC).", "r²SCAN+rVV10 single point (6 atoms, 245 k-points): 17 s on 4 vCPUs (AMD EPYC).", "Together these used 2.1 vCPU-minutes."]}}